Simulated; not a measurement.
{"series": "Selective deposition: MoCl₅ [molybdenum pentachloride] on a layer of each inhibitor on aminated monoclinic HfO₂(001), with 3.8 bridging NH₂ and 3.8 bridging OH per nm²", "what_changes": "the inhibitor", "about": "These values are gathered from the members' own records, and the series may have further members that aren't given here. A pair of members is compared in the methods that have both. The methods disagree on it if two put it in opposite orders, each by more than any stated margin, and it's otherwise too close to tell if one is within that margin. Signs are counted likewise. A percentage is null where the mean size is within the margin. Agreement between methods doesn't show that they're right.", "quantities": [{"quantity": "the whole precursor's adsorption energy on the full layer, in eV", "methods_and_checks": ["Plane-wave PAW DFT on slabs in the DFT code. Learned potentials proposed the structures, r²SCAN+rVV10 converged them, and any other method is a single point on those. Energies have no zero-point terms. Each member has the fastest of its searched reactions, by transition-state theory at 250 °C and 10 Pa, so the sort can change along the series. A product can fall back until its by-product leaves, or until a further step uses it up, which is assumed to take a second. An H atom that splits off an arriving molecule on a metal is assumed not to return. The layer is one packing in a small periodic cell, on an ideal slab, and a missing molecule repeats in every cell. A real layer has a range of gaps, and boundaries and dirt, and can spread aside to make room. A co-reactant can also change it, as by hydrolysing a silane's remaining ligands. So these numbers don't say whether a real film grows. No barrier in a layer has been checked against a measurement. Forty cases on layers were searched again, from another seed and with twice the effort. In r²SCAN+rVV10, 76 bound states moved by 0.06 eV on average (5% of the binding), and three were lower by 0.2 to 0.9 eV. 126 reactions' tops moved by 0.15 eV (13% of their mean distance from the gas's level): 12 were lower by 0.2 to 1.3 eV, and 14 higher by 0.2 to 1.0. So the fastest rate at 250 °C moved over a hundredfold on 17 of 75 faces. Both searches share their potentials and their rules for sites, and can miss the same path. These are calculated steps on ideal slabs, and no forecast of whether or where a film grows, even where the methods agree. A rule that we built on such steps called 22 of 50 published cases of selective deposition rightly (44%), where always saying “no selectivity” gets 25."], "members": [{"member": "BuSH [butanethiol]", "r²SCAN+rVV10": -0.46, "rev-vdW-DF2": -0.4, "optB88-vdW": -0.6, "HSE06-D3(BJ)": -0.55}, {"member": "aniline", "r²SCAN+rVV10": -0.57, "rev-vdW-DF2": -0.47, "optB88-vdW": -0.66, "HSE06-D3(BJ)": -0.64}], "agreement": {"margin": 0.1, "all methods": {"on_each_member's_sign": {"agree": 2, "disagree": 0}, "on_each_pair's_order": {"agree": 0, "disagree": 0, "too_close_to_tell": 1}}, "rev-vdW-DF2 against r²SCAN+rVV10": {"on_each_member's_sign": {"agree": 2, "disagree": 0}, "on_each_pair's_order": {"agree": 0, "disagree": 0, "too_close_to_tell": 1}, "mean_difference": 0.08, "mean_absolute_difference_as_percent_of_the_mean_size": 15.5, "mean_absolute_difference_in_changes_between_members_as_percent_of_their_mean_size": 36.4}, "optB88-vdW against r²SCAN+rVV10": {"on_each_member's_sign": {"agree": 2, "disagree": 0}, "on_each_pair's_order": {"agree": 0, "disagree": 0, "too_close_to_tell": 1}, "mean_difference": -0.115, "mean_absolute_difference_as_percent_of_the_mean_size": 22.3, "mean_absolute_difference_in_changes_between_members_as_percent_of_their_mean_size": 45.5}, "HSE06-D3(BJ) against r²SCAN+rVV10": {"on_each_member's_sign": {"agree": 2, "disagree": 0}, "on_each_pair's_order": {"agree": 0, "disagree": 0, "too_close_to_tell": 1}, "mean_difference": -0.08, "mean_absolute_difference_as_percent_of_the_mean_size": 15.5, "mean_absolute_difference_in_changes_between_members_as_percent_of_their_mean_size": 18.2}}}, {"quantity": "the energy of the fastest reaction's top on the full layer, from the reactants, in eV", "methods_and_checks": ["Plane-wave PAW DFT on slabs in the DFT code. Learned potentials proposed the structures, r²SCAN+rVV10 converged them, and any other method is a single point on those. Energies have no zero-point terms. Each member has the fastest of its searched reactions, by transition-state theory at 250 °C and 10 Pa, so the sort can change along the series. A product can fall back until its by-product leaves, or until a further step uses it up, which is assumed to take a second. An H atom that splits off an arriving molecule on a metal is assumed not to return. The layer is one packing in a small periodic cell, on an ideal slab, and a missing molecule repeats in every cell. A real layer has a range of gaps, and boundaries and dirt, and can spread aside to make room. A co-reactant can also change it, as by hydrolysing a silane's remaining ligands. So these numbers don't say whether a real film grows. No barrier in a layer has been checked against a measurement. Forty cases on layers were searched again, from another seed and with twice the effort. In r²SCAN+rVV10, 76 bound states moved by 0.06 eV on average (5% of the binding), and three were lower by 0.2 to 0.9 eV. 126 reactions' tops moved by 0.15 eV (13% of their mean distance from the gas's level): 12 were lower by 0.2 to 1.3 eV, and 14 higher by 0.2 to 1.0. So the fastest rate at 250 °C moved over a hundredfold on 17 of 75 faces. Both searches share their potentials and their rules for sites, and can miss the same path. These are calculated steps on ideal slabs, and no forecast of whether or where a film grows, even where the methods agree. A rule that we built on such steps called 22 of 50 published cases of selective deposition rightly (44%), where always saying “no selectivity” gets 25."], "members": [{"member": "BuSH [butanethiol]", "note": "[C₄H₉S]* + MoCl₅ → Cl* + [C₄H₉S]MoCl₄, where the inhibitor's group is in square brackets. Its top is a constrained structure, and no saddle. Somewhere on its path other bonds changed too, or an inhibitor was pushed up.", "r²SCAN+rVV10": -0.08, "rev-vdW-DF2": 0.14, "optB88-vdW": -0.16, "HSE06-D3(BJ)": -0.23}, {"member": "aniline", "note": "[C₆H₆N]* + MoCl₅ → Cl* + [C₆H₆N]MoCl₄, where the inhibitor's group is in square brackets. Somewhere on its path other bonds changed too, or an inhibitor was pushed up.", "r²SCAN+rVV10": 1.01, "rev-vdW-DF2": 1.33, "optB88-vdW": 1.0, "HSE06-D3(BJ)": 1.09}], "agreement": {"margin": 0.1, "all methods": {"on_each_member's_sign": {"agree": 1, "disagree": 1}, "on_each_pair's_order": {"agree": 1, "disagree": 0}}, "rev-vdW-DF2 against r²SCAN+rVV10": {"on_each_member's_sign": {"agree": 1, "disagree": 0, "too_close_to_tell": 1}, "on_each_pair's_order": {"agree": 1, "disagree": 0}, "mean_difference": 0.27, "mean_absolute_difference_as_percent_of_the_mean_size": 49.5, "mean_absolute_difference_in_changes_between_members_as_percent_of_their_mean_size": 9.2}, "optB88-vdW against r²SCAN+rVV10": {"on_each_member's_sign": {"agree": 1, "disagree": 0, "too_close_to_tell": 1}, "on_each_pair's_order": {"agree": 1, "disagree": 0}, "mean_difference": -0.045, "mean_absolute_difference_as_percent_of_the_mean_size": 8.3, "mean_absolute_difference_in_changes_between_members_as_percent_of_their_mean_size": 6.4}, "HSE06-D3(BJ) against r²SCAN+rVV10": {"on_each_member's_sign": {"agree": 1, "disagree": 0, "too_close_to_tell": 1}, "on_each_pair's_order": {"agree": 1, "disagree": 0}, "mean_difference": -0.035, "mean_absolute_difference_as_percent_of_the_mean_size": 21.1, "mean_absolute_difference_in_changes_between_members_as_percent_of_their_mean_size": 21.1}}}, {"quantity": "the whole precursor's adsorption energy on the layer with one molecule missing, in eV", "methods_and_checks": ["Plane-wave PAW DFT on slabs in the DFT code. Learned potentials proposed the structures, r²SCAN+rVV10 converged them, and any other method is a single point on those. Energies have no zero-point terms. Each member has the fastest of its searched reactions, by transition-state theory at 250 °C and 10 Pa, so the sort can change along the series. A product can fall back until its by-product leaves, or until a further step uses it up, which is assumed to take a second. An H atom that splits off an arriving molecule on a metal is assumed not to return. The layer is one packing in a small periodic cell, on an ideal slab, and a missing molecule repeats in every cell. A real layer has a range of gaps, and boundaries and dirt, and can spread aside to make room. A co-reactant can also change it, as by hydrolysing a silane's remaining ligands. So these numbers don't say whether a real film grows. No barrier in a layer has been checked against a measurement. Forty cases on layers were searched again, from another seed and with twice the effort. In r²SCAN+rVV10, 76 bound states moved by 0.06 eV on average (5% of the binding), and three were lower by 0.2 to 0.9 eV. 126 reactions' tops moved by 0.15 eV (13% of their mean distance from the gas's level): 12 were lower by 0.2 to 1.3 eV, and 14 higher by 0.2 to 1.0. So the fastest rate at 250 °C moved over a hundredfold on 17 of 75 faces. Both searches share their potentials and their rules for sites, and can miss the same path. These are calculated steps on ideal slabs, and no forecast of whether or where a film grows, even where the methods agree. A rule that we built on such steps called 22 of 50 published cases of selective deposition rightly (44%), where always saying “no selectivity” gets 25."], "members": [{"member": "BuSH [butanethiol]", "r²SCAN+rVV10": -1.3, "rev-vdW-DF2": -1.1, "optB88-vdW": -1.45, "HSE06-D3(BJ)": -1.5}, {"member": "aniline", "r²SCAN+rVV10": -1.32, "rev-vdW-DF2": -0.97, "optB88-vdW": -1.35, "HSE06-D3(BJ)": -1.62}], "agreement": {"margin": 0.1, "all methods": {"on_each_member's_sign": {"agree": 2, "disagree": 0}, "on_each_pair's_order": {"agree": 0, "disagree": 1}}, "rev-vdW-DF2 against r²SCAN+rVV10": {"on_each_member's_sign": {"agree": 2, "disagree": 0}, "on_each_pair's_order": {"agree": 0, "disagree": 0, "too_close_to_tell": 1}, "mean_difference": 0.275, "mean_absolute_difference_as_percent_of_the_mean_size": 21.0, "mean_absolute_difference_in_changes_between_members_as_percent_of_their_mean_size": null}, "optB88-vdW against r²SCAN+rVV10": {"on_each_member's_sign": {"agree": 2, "disagree": 0}, "on_each_pair's_order": {"agree": 0, "disagree": 0, "too_close_to_tell": 1}, "mean_difference": -0.09, "mean_absolute_difference_as_percent_of_the_mean_size": 6.9, "mean_absolute_difference_in_changes_between_members_as_percent_of_their_mean_size": null}, "HSE06-D3(BJ) against r²SCAN+rVV10": {"on_each_member's_sign": {"agree": 2, "disagree": 0}, "on_each_pair's_order": {"agree": 0, "disagree": 0, "too_close_to_tell": 1}, "mean_difference": -0.25, "mean_absolute_difference_as_percent_of_the_mean_size": 19.1, "mean_absolute_difference_in_changes_between_members_as_percent_of_their_mean_size": null}}}, {"quantity": "the energy of the fastest reaction's top on the layer with one molecule missing, from the reactants, in eV", "methods_and_checks": ["Plane-wave PAW DFT on slabs in the DFT code. Learned potentials proposed the structures, r²SCAN+rVV10 converged them, and any other method is a single point on those. Energies have no zero-point terms. Each member has the fastest of its searched reactions, by transition-state theory at 250 °C and 10 Pa, so the sort can change along the series. A product can fall back until its by-product leaves, or until a further step uses it up, which is assumed to take a second. An H atom that splits off an arriving molecule on a metal is assumed not to return. The layer is one packing in a small periodic cell, on an ideal slab, and a missing molecule repeats in every cell. A real layer has a range of gaps, and boundaries and dirt, and can spread aside to make room. A co-reactant can also change it, as by hydrolysing a silane's remaining ligands. So these numbers don't say whether a real film grows. No barrier in a layer has been checked against a measurement. Forty cases on layers were searched again, from another seed and with twice the effort. In r²SCAN+rVV10, 76 bound states moved by 0.06 eV on average (5% of the binding), and three were lower by 0.2 to 0.9 eV. 126 reactions' tops moved by 0.15 eV (13% of their mean distance from the gas's level): 12 were lower by 0.2 to 1.3 eV, and 14 higher by 0.2 to 1.0. So the fastest rate at 250 °C moved over a hundredfold on 17 of 75 faces. Both searches share their potentials and their rules for sites, and can miss the same path. These are calculated steps on ideal slabs, and no forecast of whether or where a film grows, even where the methods agree. A rule that we built on such steps called 22 of 50 published cases of selective deposition rightly (44%), where always saying “no selectivity” gets 25."], "members": [{"member": "BuSH [butanethiol]", "note": "[C₄H₉S]* + MoCl₅ → Cl* + [C₄H₉S]MoCl₄, where the inhibitor's group is in square brackets. Somewhere on its path other bonds changed too, or an inhibitor was pushed up.", "r²SCAN+rVV10": -1.2, "rev-vdW-DF2": -1.07, "optB88-vdW": -1.43, "HSE06-D3(BJ)": -1.42}, {"member": "aniline", "note": "[C₆H₆N]* + MoCl₅ → Cl* + [C₆H₆N]MoCl₄, where the inhibitor's group is in square brackets. Somewhere on its path other bonds changed too, or an inhibitor was pushed up.", "r²SCAN+rVV10": -0.83, "rev-vdW-DF2": -0.38, "optB88-vdW": -0.79, "HSE06-D3(BJ)": -1.19}], "agreement": {"margin": 0.1, "all methods": {"on_each_member's_sign": {"agree": 2, "disagree": 0}, "on_each_pair's_order": {"agree": 1, "disagree": 0}}, "rev-vdW-DF2 against r²SCAN+rVV10": {"on_each_member's_sign": {"agree": 2, "disagree": 0}, "on_each_pair's_order": {"agree": 1, "disagree": 0}, "mean_difference": 0.29, "mean_absolute_difference_as_percent_of_the_mean_size": 28.6, "mean_absolute_difference_in_changes_between_members_as_percent_of_their_mean_size": 86.5}, "optB88-vdW against r²SCAN+rVV10": {"on_each_member's_sign": {"agree": 2, "disagree": 0}, "on_each_pair's_order": {"agree": 1, "disagree": 0}, "mean_difference": -0.095, "mean_absolute_difference_as_percent_of_the_mean_size": 13.3, "mean_absolute_difference_in_changes_between_members_as_percent_of_their_mean_size": 73.0}, "HSE06-D3(BJ) against r²SCAN+rVV10": {"on_each_member's_sign": {"agree": 2, "disagree": 0}, "on_each_pair's_order": {"agree": 1, "disagree": 0}, "mean_difference": -0.29, "mean_absolute_difference_as_percent_of_the_mean_size": 28.6, "mean_absolute_difference_in_changes_between_members_as_percent_of_their_mean_size": 37.8}}}]}